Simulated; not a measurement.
{"formula": "PdPt2Te4", "space_group": "C2/m", "property": "orbital make-up of the electronic states", "method": {"name": "r²SCAN, with Löwdin's projections of the states", "program": "our DFT code", "known_error": "In our tests on 61 crystals, our DFT code and VASP agreed within 0.05 eV on a centre and 1 point on a share nine times in ten, but another choice of orbitals often changes a share by 10 to 60% of itself, and typically moves a centre by 0.1 eV, or by 0.3 for an early metal's d and 0.7 for a metal's p."}, "notes": ["Our DFT code projects the states on free atoms' orbitals, made orthogonal by Löwdin's method, and our own script averages over energy, so counts and shares are approximate.", "A shell's centre is the mean energy of the middle 80% of its filled states, over all its element's atoms, and its marks are the means around their 10% and 90% points. Its count includes its share of the bonds, so a formally empty shell has one too.", "Energies are from the Fermi level, and states are counted down to −12 eV, or −17 for Te 5s and Te 5p. A shell may have gaps between its marks, so its centre is a mean and needn't be a level. Weight in a distant band can pull a mark far out, and the centre too.", "Densities of states are of both spins, and are converged to about 5%, except beside narrow peaks and in dips. Those at the Fermi level are averaged over about 0.1 eV, so beside a steep edge they take in its tail.", "The rest of the states lies in shells that aren't named, such as most elements' outer s, or in no orbital, as between the atoms. Most metals' empty p shells aren't projected on, so their neighbours' counts and shares take in part of that weight.", "These states are calculated without spin–orbit coupling, which would split Pt 5d and Te 5p."], "structure": {"cell": {"a": 13.599, "b": 4.147, "c": 7.017, "beta": 121.31}, "sites": [["Pd", "2a", 0, 0, 0], ["Pt", "4i", 0.2543, 0, 0.2637], ["Te", "4i", 0.1281, 0, 0.4658], ["Te", "4i", 0.3653, 0, 0.0316]], "relaxed_in": "r²SCAN", "starting_structure": "a calculated one from the Alexandria database"}, "values": {"filled_shells": {"Pd 4d": {"electrons_per_atom": 9.3, "centre_eV": -3.05, "lower_mark_eV": -5.0, "upper_mark_eV": -1.3}, "Pt 5d": {"electrons_per_atom": 8.8, "centre_eV": -4.05, "lower_mark_eV": -5.8, "upper_mark_eV": -2.0}, "Te 5s": {"electrons_per_atom": 1.9, "centre_eV": -12.09, "lower_mark_eV": -13.3, "upper_mark_eV": -6.4}, "Te 5p": {"electrons_per_atom": 4.1, "centre_eV": -4.02, "lower_mark_eV": -6.5, "upper_mark_eV": -0.9}}, "states_at_the_fermi_level_per_eV_per_atom": 0.36, "mean_states_per_eV_per_atom_in_ranges_from_the_fermi_level": {"−1.5 to 0 eV": 0.52, "−0.3 to 0 eV": 0.39, "0 to 0.3 eV": 0.41, "0 to 1.5 eV": 0.58}, "shares_at_the_fermi_level_percent": {"Te 5p": 58, "Pt 5d": 22, "Pd 4d": 9, "Te 5s": 6, "the rest": 5}, "states_at_the_fermi_level_per_eV_per_atom_of_its_element": {"Pd 4d": 0.22, "Pt 5d": 0.27, "Te 5s": 0.035, "Te 5p": 0.36}}, "ground_state": {"method": "r²SCAN", "program": "our DFT code", "energy_above_hull_meV_per_atom": 78, "magnetic_order": "none"}, "notes_on_the_results": {"notes": ["Within 1.5 eV of the Fermi level the density of states, per eV and atom and averaged over about 0.1 eV, is highest (0.72) at −1.30 eV. Within 1.5 eV of the Fermi level it is lowest (0.35) at +0.05 eV."]}, "run_times": {"this_property": ["Our DFT code, r²SCAN single point with density of states (7 atoms, 486 k-points, 3,179-point k-mesh for the density of states): 35 s on 16 vCPUs (AMD EPYC)."]}}